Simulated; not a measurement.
{"material": "amorphous Hf₈₂Sc₁₃Mg₅ oxide", "family": "amorphous high-κ oxides", "design": {"base": "Hf", "second": "Sc", "second_percent": 13, "third": "Mg", "third_percent": 5, "fourth": null, "fourth_percent": 0, "nitrogen": 0}, "nominal_atomic_percent": {"Hf": 28.42, "Mg": 1.73, "O": 65.34, "Sc": 4.51}, "method": "One cell of this glass, which learned potentials quenched from the melt and DFT then relaxed. One cell's values scatter about the glass's. Springs kept the hot anions from pairing. So fast a quench leaves more disorder than a real glass has, and the composition may really crystallise or unmix. VASP then calculated the cells in r²SCAN+rVV10 at one k-point, without spin. A cell counts as relaxed if no force is over 0.15 eV/Å. A learned potential proposes how the ions follow a strain or a field, and directions in which it slides are pinned. That can leave one cell's modulus a fifth too high. The moduli are Voigt's averages, an upper bound. Neighbours are counted within 1.32 times the cation's usual distance to its three nearest anions, and their means are over the cations. The mean bond length averages each kind of bond's median. The formation energy is from the elements' crystals and molecules, whose runs had their own cutoff and k-meshes, with no correction. The electrons' responses are plain r²SCAN's. The spectrum is of independent electrons on a finer mesh, with the empty bands raised by HSE06's shift. Tauc's line is fitted where α is 30,000 to 200,000 per cm, and no gap is given where it ends well below the cells' lowest transitions. The index is at 633 nm, from ε∞ in a finite field, with that spectrum's dispersion.", "check_against_measurements": {"summary": "Against measurements on dense films and bulk glasses of oxides and oxynitrides, this method's mean error, and its root-mean-square error in a change, were: density 1% low and 5% (45 cases); Young's modulus 18% low and 21% (29 cases); index 1% high and 3% (34 cases); dielectric constant κ 3% low and 37% (76 cases); Tauc gap 13% low and 23% (31 cases, and 1 with no value). Over amorphous materials of all sorts, they were 1% high and 2% for 50 bond lengths, and 1% high and 13% for 53 coordination numbers. No formation energy or thermal conductivity was compared.", "properties": {"density": {"bar": "met", "least_change_taken_as_resolved": "12%"}, "Young's modulus": {"bar": "missed, with an error in a change of 21% (23% among films), against a bar of 11% and 64% for predicting no change", "least_change_taken_as_resolved": "26%"}, "refractive index": {"bar": "missed, with an error in a change of 4.1% among films, against a bar of 3.5% and 19% for predicting no change", "least_change_taken_as_resolved": "7%"}, "dielectric constant κ": {"bar": "missed, with an error in a change of 37% (45% among films), against a bar of 15% and 90% for predicting no change", "least_change_taken_as_resolved": "57%"}, "Tauc gap": {"bar": "missed, with an error in a change of 23%, against a bar of 9% and 39% for predicting no change", "least_change_taken_as_resolved": "26%"}, "mean bond length": {"bar": "missed, with an error in a change of 2.7% among films, against a bar of 2% and 22% for predicting no change", "least_change_taken_as_resolved": "4%"}, "mean coordination number": {"bar": "missed, with an error in a change of 13% (15% among films), against a bar of 10% and 69% for predicting no change", "least_change_taken_as_resolved": "17%"}}}, "atoms_in_the_cell": {"Hf": 28, "Mg": 2, "O": 64, "Sc": 4}, "density_g_per_cm3": 8.124, "youngs_modulus_gpa": 122.965, "mean_coordination": 6.088, "mean_bond_length_angstrom": 2.1, "formation_energy_ev_per_atom": -3.673, "static_dielectric_constant": 15.001, "refractive_index": 2.018, "tauc_gap_ev": 5.615, "bulk_modulus_gpa": 118.522, "shear_modulus_gpa": 46.329, "electronic_dielectric_constant": 3.956, "hse06_gap_between_levels_at_gamma_ev": 5.411, "failures": [], "structure_from_the_learned_potential": {"cubic_cell_side_angstrom": 10.883, "positions_angstrom": {"Hf": [[7.01, 1.768, 1.493], [0.113, 0.17, 7.379], [9.022, 6.776, 10.687], [7.744, 10.687, 5.863], [5.368, 2.496, 4.884], [1.611, 0.097, 1.271], [10.31, 3.4, 3.337], [2.513, 8.732, 9.732], [7.005, 5.223, 2.073], [2.03, 2.741, 9.214], [8.571, 3.831, 9.611], [0.352, 7.886, 2.131], [7.656, 0.842, 9.092], [5.742, 5.835, 5.102], [5.267, 6.823, 10.295], [2.994, 7.741, 5.331], [2.089, 4.795, 4.502], [0.133, 9.21, 4.886], [2.856, 5.72, 8.345], [4.901, 10.451, 3.478], [2.158, 1.474, 4.372], [1.435, 5.119, 0.991], [5.465, 8.752, 7.836], [8.23, 7.18, 7.54], [4.59, 0.199, 9.689], [7.092, 9.3, 0.647], [9.599, 0.166, 2.615], [9.089, 6.256, 4.53]], "Mg": [[4.42, 4.096, 2.219], [10.157, 9.551, 10.336]], "O": [[7.027, 2.905, 8.697], [9.538, 7.942, 9.072], [10.691, 6.366, 0.797], [7.733, 10.686, 1.989], [10.824, 3.873, 1.513], [1.308, 7.749, 4.083], [3.67, 9.851, 8.362], [2.495, 4.245, 2.445], [4.07, 0.846, 5.042], [7.344, 8.947, 6.986], [3.035, 3.81, 7.776], [3.115, 10.455, 10.871], [8.415, 2.033, 10.726], [7.091, 7.154, 0.496], [2.089, 4.686, 10.048], [9.962, 6.795, 6.361], [8.604, 4.595, 3.374], [9.974, 9.38, 6.612], [6.493, 7.1, 8.577], [6.177, 0.634, 0.006], [2.936, 0.506, 2.734], [9.058, 0.771, 7.648], [3.69, 8.868, 3.827], [5.688, 1.51, 3.029], [8.327, 4.885, 0.454], [0.085, 5.313, 3.966], [9.231, 8.498, 0.962], [5.422, 4.135, 6.275], [5.79, 4.26, 3.687], [1.2, 1.691, 7.846], [5.423, 9.171, 1.908], [4.72, 5.116, 9.327], [3.625, 7.682, 0.208], [0.432, 9.861, 2.855], [5.661, 9.016, 9.984], [1.603, 8.719, 6.402], [9.691, 7.935, 3.689], [1.118, 9.001, 0.524], [8.857, 2.088, 2.472], [8.705, 5.636, 8.861], [6.928, 1.61, 5.73], [1.575, 1.832, 0.131], [2.317, 5.938, 6.297], [4.911, 7.548, 6.146], [6.063, 0.055, 8.137], [2.047, 6.791, 1.908], [10.484, 3.262, 9.588], [8.256, 10.117, 10.021], [6.358, 9.996, 4.691], [0.447, 1.531, 2.809], [7.576, 6.022, 6.006], [10.435, 0.231, 0.678], [9.276, 10.689, 4.546], [0.867, 3.1, 4.791], [3.794, 6.15, 4.108], [1.448, 7.08, 9.002], [7.005, 6.593, 3.608], [0.691, 9.788, 8.845], [3.355, 3.202, 4.631], [3.992, 2.05, 9.329], [6.133, 3.526, 1.251], [5.072, 5.903, 1.438], [0.982, 0.202, 5.46], [3.934, 7.429, 8.631]], "Sc": [[10.453, 2.228, 0.425], [3.997, 7.521, 2.232], [5.092, 3.529, 8.212], [0.226, 7.922, 7.673]]}}, "structure_relaxed_by_dft": {"cubic_cell_side_angstrom": 10.851, "positions_angstrom": {"Hf": [[7.003, 1.758, 1.48], [0.129, 0.146, 7.354], [8.991, 6.748, 10.638], [7.722, 10.656, 5.865], [5.354, 2.498, 4.861], [1.612, 0.092, 1.276], [10.274, 3.387, 3.332], [2.498, 8.709, 9.709], [6.989, 5.215, 2.055], [1.992, 2.739, 9.182], [8.567, 3.811, 9.556], [0.329, 7.854, 2.122], [7.628, 0.844, 9.063], [5.716, 5.82, 5.091], [5.248, 6.804, 10.272], [2.971, 7.731, 5.33], [2.076, 4.794, 4.486], [0.115, 9.175, 4.873], [2.852, 5.704, 8.321], [4.879, 10.424, 3.465], [2.152, 1.476, 4.372], [1.432, 5.109, 0.984], [5.445, 8.728, 7.818], [8.204, 7.168, 7.51], [4.571, 0.201, 9.655], [7.071, 9.268, 0.649], [9.573, 0.155, 2.613], [9.042, 6.237, 4.509]], "Mg": [[4.414, 4.064, 2.207], [10.125, 9.518, 10.306]], "O": [[7.003, 2.89, 8.675], [9.514, 7.921, 9.041], [10.652, 6.338, 0.785], [7.705, 10.658, 1.987], [10.807, 3.855, 1.511], [1.298, 7.721, 4.088], [3.654, 9.823, 8.329], [2.495, 4.234, 2.429], [4.056, 0.851, 5.043], [7.314, 8.915, 6.953], [3.015, 3.794, 7.741], [3.111, 10.419, 10.844], [8.408, 2.027, 10.682], [7.073, 7.125, 0.5], [2.094, 4.673, 10.018], [9.942, 6.781, 6.318], [8.567, 4.577, 3.345], [9.923, 9.34, 6.607], [6.492, 7.088, 8.572], [6.163, 0.644, 10.844], [2.941, 0.512, 2.731], [9.038, 0.766, 7.63], [3.663, 8.853, 3.821], [5.668, 1.517, 3.011], [8.309, 4.858, 0.428], [0.076, 5.307, 3.932], [9.207, 8.466, 0.966], [5.399, 4.136, 6.26], [5.777, 4.256, 3.672], [1.214, 1.674, 7.792], [5.4, 9.148, 1.901], [4.717, 5.102, 9.285], [3.609, 7.658, 0.218], [0.435, 9.826, 2.849], [5.635, 8.994, 9.964], [1.594, 8.722, 6.404], [9.644, 7.921, 3.67], [1.113, 8.965, 0.527], [8.845, 2.081, 2.446], [8.708, 5.613, 8.813], [6.91, 1.618, 5.724], [1.577, 1.816, 0.128], [2.295, 5.936, 6.284], [4.892, 7.524, 6.137], [6.044, 0.047, 8.101], [2.031, 6.767, 1.92], [10.498, 3.244, 9.542], [8.229, 10.083, 9.996], [6.333, 9.974, 4.684], [0.456, 1.521, 2.801], [7.551, 5.996, 5.989], [10.405, 0.221, 0.681], [9.24, 10.652, 4.539], [0.864, 3.103, 4.786], [3.781, 6.146, 4.103], [1.439, 7.045, 8.988], [6.99, 6.583, 3.595], [0.699, 9.744, 8.832], [3.349, 3.205, 4.6], [3.964, 2.053, 9.322], [6.13, 3.519, 1.235], [5.05, 5.884, 1.436], [0.961, 0.197, 5.431], [3.924, 7.412, 8.616]], "Sc": [[10.426, 2.212, 0.432], [3.974, 7.492, 2.238], [5.062, 3.495, 8.196], [0.231, 7.868, 7.647]]}}, "run_times": ["melt and quench on the learned potential PET-MAD-S 1.6 (with VASP's single points, to correct its pressure), 6 runs (98 to 101 atoms): 6,081 to 11,548 s each on 4 vCPUs (AMD EPYC, Intel Xeon).", "r²SCAN+rVV10 relaxation in VASP, 6 runs (98 to 101 atoms): 305 to 1,332 s each on 16 vCPUs (AMD EPYC, Intel Xeon).", "r²SCAN response to a field in VASP, 4 runs (98 to 101 atoms): 1,447 to 3,135 s each on 16 vCPUs (AMD EPYC).", "r²SCAN+rVV10 force constants in VASP, 4 runs (98 to 101 atoms): 906 to 1,687 s each on 16 vCPUs (AMD EPYC, Intel Xeon).", "r²SCAN+rVV10 elastic constants in VASP, 5 runs (98 to 101 atoms): 1,322 to 1,988 s each on 16 vCPUs (AMD EPYC, Intel Xeon).", "HSE06 levels in VASP, 4 runs (98 to 101 atoms): 251 to 564 s each on 16 vCPUs (AMD EPYC, Intel Xeon).", "r²SCAN optical spectrum in VASP, 4 runs (98 to 101 atoms): 690 to 1,319 s each on 16 vCPUs (AMD EPYC, Intel Xeon).", "r²SCAN+rVV10 elastic constants in VASP, with no result: 1,731 s on 16 vCPUs (AMD EPYC)."]}